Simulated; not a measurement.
{"formula": "CuBrCl", "space_group": "Cmc2_1", "property": "effective masses", "method": {"name": "r²SCAN+rVV10 without spin–orbit coupling or phonons, as the bare bands' conductivity masses, averaged over each edge's carriers at 300 K", "program": "The DFT code and BoltzTraP2 26.3.1"}, "notes": ["The layers lie in the ab plane.", "A carrier's mass is the harmonic mean over directions.", "The distance to the next band is the least at one k-point, among the states within 0.1 eV of the edge.", "The masses are averaged over magnetic domains.", "The moments are held in their order, which a real crystal may have lost at 300 K. Another order, even of nearly the same energy, can halve or double a heavy mass.", "Values are capped at 50 mₑ. A heavier mass is only rough, and the interpolation's noise can make it far too light.", "The magnetic cell is 4 times as large as the crystal's primitive cell. That folds the bands, so the next band can be the same one, brought from another wavevector.", "The remaining notes are on the crystal's structure and ground state.", "Without a U, the gap in r²SCAN+rVV10 of a compound with moments on an open d shell can be several times too narrow.", "r²SCAN+rVV10 can choose the wrong magnetic order, or give one to a crystal that really has none."], "caution": "Some of these results are doubtful; see the notes after them.", "values": {"electron_mass_mₑ": 8.6, "electron_masses_by_direction_mₑ": {"along a": 5.5, "along c": 6.6, "along b": "over 50"}, "electron_mass_within_layers_mₑ": 10, "electron_density_of_states_mass_mₑ": 11, "effective_density_of_conduction_states_at_300_K_per_cm3": 8.7e+20, "distance_to_the_next_conduction_band_of_its_spin_eV": 0.0, "hole_mass_mₑ": 4.9, "hole_masses_by_direction_mₑ": {"along a": 3.1, "along c": 3.8, "along b": 45}, "hole_mass_within_layers_mₑ": 5.8, "hole_density_of_states_mass_mₑ": 7.8, "effective_density_of_valence_states_at_300_K_per_cm3": 5.5e+20, "distance_to_the_next_valence_band_of_its_spin_eV": 0.0}, "structure": {"cell": {"a": 3.379, "b": 6.971, "c": 11.801}, "sites": [["Cu", "4a", 0, 0.1496, 0], ["Br", "4a", 0, 0.2268, 0.3741], ["Cl", "4a", 0, 0.4593, 0.6134]], "relaxed_in": "r²SCAN+rVV10", "starting_structure": "a calculated one, made by putting other elements into a structure from the Materials Project or the Crystallography Open Database and relaxing it with the learned potential PET-OMat"}, "ground_state": {"method": "r²SCAN+rVV10", "program": "dft", "energy_above_hull_meV_per_atom": 5, "magnetic_order": "antiferromagnetic"}, "notes_on_the_results": {"notes": ["Electrons: 5.49 mₑ along a, 6.58 along c and 70 along b, with a harmonic mean of 8.61. Within the layers the mass runs from 5.49 mₑ along a to 70 along b, with a harmonic mean of 10.2, or 9.89 with the heavier counted as 50. Their density-of-states mass, with all bands and valleys, is 10.7 mₑ. At the edge's own wavevector, the next band of its spin lies 0.12 eV higher. Among the states within 0.1 eV of the edge, that vertical distance falls to zero.", "The gap of these bands, 0.95 eV, is well under HSE06's, 2.40, but HSE06 can overstate the gaps of such compounds, so either may be the nearer.", "The remaining notes are on the crystal's structure and ground state.", "The crystal's relaxation moved far from the starting structure.", "A non-collinear magnetic order, of which none was calculated, is likely to be lower.", "In its magnetic order, a distortion shifts atoms by up to 0.02 Å, which is averaged out in the structure that is given."], "on_the_method": {"known_error": "We have no test on magnets or on bands as narrow as its electrons' and holes', whose masses depend strongly on the functional, and whose real carriers often hop as small polarons."}}, "run_times": {"this_property": ["r²SCAN+rVV10 single point with band energies, 12 runs (24 atoms, 96 k-points, spin-polarised): from 69 s (bands at 2 k-points) to 5.0 min (bands at 160 k-points) on 16 vCPUs, summing to 39 min.", "BoltzTraP2, band interpolation and Boltzmann transport (24 atoms, 24 bands, 793 irreducible k-points): 25 s on 4 vCPUs (AMD EPYC).", "Together these used 10 vCPU-hours."]}}